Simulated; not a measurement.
{"formula": "Nb4InGaB2", "space_group": "P-6m2", "property": "optical response and colour of a metal", "method": {"name": "r²SCAN", "program": "dft", "known_error": "In our tests on 21 metals, its reflectance near 633 nm missed the measured one by 4 percentage points in the median, but by 19 to 28 in copper, TiN and AuAl₂, and in an earlier test by 38 in VN."}, "notes": ["The spectrum is that of independent particles, without local fields or spin–orbit coupling. The free electrons' damping isn't calculated, but taken as 0.1 eV. The transitions between bands are smeared by 0.1 eV, and their lifetimes, which would smooth peaks and dips, are left out.", "A reflectance is a flat surface's at normal incidence, and the colour is that of its mirror reflection in daylight. They and ε are means over polarisations. The film is free-standing and has that mean ε, and the sunlight is AM1.5G. The sphere is far smaller than the wavelength, and a value for a range is a mean over photon energy. The dip is the lowest clear local minimum from 390 to 750 nm, and its place is only rough.", "The lowest plasmon is taken as the first energy at which ε₁ rises through zero with an ε₂ under 2, or under 5 if that zero is sharp. The strongest peak of energy loss can lie far higher. Over 8 eV ε₁ often grazes zero, so the plasmon can be many eV wide, and another zero could have counted. Its energy hasn't been tested against measurement."], "structure": {"cell": {"a": 3.221, "c": 14.09}, "sites": [["Nb", "2g", 0, 0, 0.3482], ["Nb", "2h", "1/3", "2/3", 0.1709], ["In", "1a", 0, 0, 0], ["Ga", "1d", "1/3", "2/3", 0.5], ["B", "2i", "2/3", "1/3", 0.2592]], "relaxed_in": "r²SCAN", "starting_structure": "a calculated one from the Open Quantum Materials Database"}, "values": {"unscreened_plasma_energy_of_free_electrons_eV": 2.98, "least_unscreened_plasma_energy_over_polarisations_eV": 2.67, "polarisation_of_plasmon_and_onset": "across c", "lowest_plasmon_eV": 19.15, "interband_onset_eV": null, "reflectance_percent": {"450 nm": 49, "550 nm": 45, "633 nm": 46, "650 nm": 46}, "permittivity_at_633_nm": {"ε1": 8.1, "ε2": 16}, "dip_in_reflectance": {"wavelength_nm": 520, "reflectance_percent": 44}, "interband_ε2": {"0.5 eV": 40, "0.75 eV": 34, "1 eV": 33, "1.25 eV": 26, "1.5 eV": 22, "2 eV": 16, "3 eV": 20, "5 eV": 13}, "colour_CIELAB": {"L*": 73, "a*": 2, "b*": -3, "C*": 4}, "sunlight_absorbed_by_an_opaque_piece_percent": 49, "daylight_through_a_10_nm_film_percent": 26, "width_of_hyperbolic_range_eV": 0.0, "absorption_of_a_small_sphere_in_water_um2_per_um3": {"400 to 700 nm": 9.8, "700 to 1350 nm": 5.3}, "mean_interband_ε2_from_800_to_2500_nm": 30}, "ground_state": {"method": "r²SCAN", "program": "dft", "energy_above_hull_meV_per_atom": 89, "magnetic_order": "none"}, "notes_on_the_results": {"notes": ["The free electrons' plasma energy is 2.98 eV (3.1 across c and 2.7 along c). The plasmon is given for light polarised across c, where the crystal conducts best. That polarisation's ε₁ first rises through zero at 0.45 eV, but with an ε₂ of 55 that is too damped to count as a plasmon. The lowest zero that is sharp, or has little loss, is the plasmon at 19.15 eV.", "Up to 8 eV, the mean ε₂ of the transitions between bands has a local peak of 21 at 3.3 eV. For light polarised across c, the ε₂ of the transitions between bands is already over 1 at 0.3 eV, the lowest energy that is looked at, so no onset is given. A clear window, in which it stays under 1 just above the plasmon, is looked for only where the plasmon lies under 5 eV.", "At 633 nm, depending on the polarisation, it reflects 48% across c and 42% along c, a contrast of 6 points.", "The absorption of a small sphere of it in water has no strong, clear peak between 0.5 and 5 eV, but rises to 39 μm² per μm³ by 5 eV. The sphere's plasmon needs ε₁ near −3.5 and a small ε₂.", "From 4.46 eV to 4.81 eV, ε₁ is negative for one polarisation and positive for another, and that is the widest of several such stretches. But to count as hyperbolic it has to be larger in size than ε₂ in both, and no such range is 0.05 eV wide. Within that stretch it comes nearest at 4.68 eV, where ε is −1.3 + 12i across c and 1.2 + 12i along c."]}, "run_times": {"this_property": ["r²SCAN single point with independent-particle optics (8 atoms, 588 k-points, 102 bands, k·p interpolation between the k-points): 54 s on 4 vCPUs (AMD EPYC)."]}}